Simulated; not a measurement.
{"formula": "Au2O(SeO3)2", "space_group": "Pba2", "property": "effective masses", "method": {"name": "r²SCAN+rVV10 without spin–orbit coupling or phonons, as the bare bands' conductivity masses, averaged over each edge's carriers at 300 K", "program": "The DFT code and BoltzTraP2 26.3.1"}, "notes": ["The layers lie in the ab plane.", "A carrier's mass is the harmonic mean over directions.", "The distance to the next band is the least at one k-point, among the states within 0.1 eV of the edge.", "A density-of-states mass gives the effective density of states at 300 K, and can lie under the conductivity mass where a band isn't parabolic.", "Spin–orbit coupling on its heavy atoms can change the masses markedly.", "Values are capped at 50 mₑ. A heavier mass is only rough, and the interpolation's noise can make it far too light.", "Coordinates of k are in the reciprocal axes of the conventional cell.", "The remaining notes are on the crystal's structure and ground state.", "In our tests on compounds of Rh, Ir, Pd, Pt or Au with oxygen or a halogen, the gap in r²SCAN+rVV10 was typically 30 to 50% narrower than HSE06's, which may itself be too wide."], "caution": "Some of these results are doubtful; see the notes after them.", "values": {"electron_mass_mₑ": 1.1, "electron_masses_by_direction_mₑ": {"along b": 0.68, "along a": 1.2, "along c": 2.2}, "electron_mass_within_layers_mₑ": 0.85, "electron_density_of_states_mass_mₑ": 1.1, "effective_density_of_conduction_states_at_300_K_per_cm3": 3e+19, "conduction_bottom_at": "zone-boundary point k = (0, 0, 0.5)", "distance_to_the_next_conduction_band_eV": 0.35, "hole_mass_mₑ": 34, "hole_masses_by_direction_mₑ": {"along a": 19, "along c": 39, "along b": "over 50"}, "hole_mass_within_layers_mₑ": 32, "hole_density_of_states_mass_mₑ": 23, "effective_density_of_valence_states_at_300_K_per_cm3": 2.8e+21, "valence_top_at": "near k = (0, 0.3, 0.5)", "distance_to_the_next_valence_band_eV": 0.0}, "structure": {"cell": {"a": 6.911, "b": 11.419, "c": 3.977}, "sites": [["Au", "4c", 0.1927, 0.0645, 0], ["Se", "4c", 0.1059, 0.3271, 0.2644], ["O", "2a", 0, 0, 0.6879], ["O", "4c", 0.0324, 0.2107, 0.0148], ["O", "4c", 0.1223, 0.6247, 0.3614], ["O", "4c", 0.1587, 0.4173, 0.9298]], "relaxed_in": "r²SCAN+rVV10", "starting_structure": "a calculated one from the Materials Project"}, "ground_state": {"method": "r²SCAN+rVV10", "program": "dft", "energy_above_hull_meV_per_atom": 5, "magnetic_order": "none"}, "notes_on_the_results": {"notes": ["The valence band comes within 0.02 eV of its top at the zone-boundary point k = (0, 0, 0.5) too.", "Holes, whose edge lies at a point near k = (0, 0.3, 0.5): 18.7 mₑ along a, 38.6 along c and 110 along b, with a harmonic mean of 33.9. Within the layers the mass runs from 18.7 mₑ along a to 110 along b, with a harmonic mean of 31.9, or 27.2 with the heavier counted as 50. Their band comes within 0.02 eV of that edge at the zone-boundary point k = (0, 0, 0.5), where the gap counts as direct. Their density-of-states mass, with all bands and valleys, is 23.4 mₑ. At the edge's own wavevector, the next band lies 0.01 eV lower. Among the states within 0.1 eV of the edge, that vertical distance falls to zero.", "The gap of these bands, 1.69 eV, is well under HSE06's with spin–orbit coupling, 3.04, so their edges may be other states than the real ones, or have other shapes."], "on_the_method": {"known_error": "We have no test on bands as narrow as its holes', whose masses depend strongly on the functional, and whose real carriers often hop as small polarons."}}, "run_times": {"this_property": ["r²SCAN+rVV10 single point with band energies, 5 runs (22 atoms, 30 k-points): from 15 s (bands at 40 k-points) to 50 s (bands at 320 k-points) on 16 vCPUs (AMD EPYC), summing to 2.8 min.", "r²SCAN+rVV10 single point with band energies, 2 runs (22 atoms, 30 k-points): 22 s (bands at 4 k-points) and 22 s (bands at 1 k-point) on 4 vCPUs (AMD EPYC).", "BoltzTraP2, band interpolation and Boltzmann transport (22 atoms, 6 bands, 319 irreducible k-points): 9 s on 4 vCPUs (AMD EPYC).", "Together these used 48 vCPU-minutes."]}}